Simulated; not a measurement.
{"formula": "CoMnO4", "space_group": "P-1", "property": "effective masses", "method": {"name": "r²SCAN+U without spin–orbit coupling or phonons, as the bare bands' conductivity masses, averaged over each edge's carriers at 300 K", "program": "The DFT code and BoltzTraP2 26.3.1", "known_error": "We have no test on magnets, whose masses depend strongly on the functional and the U."}, "notes": ["A carrier's mass is the harmonic mean over directions.", "The distance to the next band is the least at one k-point, among the states within 0.1 eV of the edge.", "The moments are held in their order, which a real crystal may have lost at 300 K. Another order, even of nearly the same energy, can halve or double a heavy mass.", "These masses can depend strongly on the U, and with the same U two codes differed by a quarter in one of our tests. Real carriers in such a crystal may hop as small polarons, which are left out.", "The remaining notes are on the crystal's structure and ground state.", "In our tests on oxides, the gap in r²SCAN with a U missed measured ones by 0.5 eV on average, and was about as often too wide as too narrow.", "r²SCAN+U can choose the wrong magnetic order, or give one to a crystal that really has none.", "With a U, an order of the d orbitals can distort a crystal far more than it really does."], "caution": "Some of these results are doubtful; see the notes after them.", "structure": {"cell": {"a": 2.861, "b": 4.279, "c": 4.375, "alpha": 89.84, "beta": 89.17, "gamma": 89.18}, "sites": [["Co", "1a", 0, 0, 0], ["Mn", "1h", 0.5, 0.5, 0.5], ["O", "2i", 0.0005, 0.2922, 0.6867], ["O", "2i", 0.4928, 0.797, 0.8189]], "relaxed_in": "r²SCAN+U (U = 2.3 eV on Co and 1.7 eV on Mn)", "starting_structure": "a calculated one from the Materials Project"}, "values": {"electron_mass_mₑ": 0.46, "electron_masses_by_direction_mₑ": {"at 3° from [011]": 0.31, "at 3° from [01−1]": 0.4, "at 2° from the normal to the bc plane": 1.2}, "electron_density_of_states_mass_mₑ": 0.5, "effective_density_of_conduction_states_at_300_K_per_cm3": 8.8e+18, "distance_to_the_next_conduction_band_of_its_spin_eV": 0.3, "hole_mass_mₑ": 2.6, "hole_masses_by_direction_mₑ": {"at 21° from the normal to the ab plane": 2.0, "at 21° from [110]": 2.6, "at 20° from [1−10]": 3.7}, "hole_density_of_states_mass_mₑ": 3.1, "effective_density_of_valence_states_at_300_K_per_cm3": 1.4e+20, "distance_to_the_next_valence_band_of_its_spin_eV": 0.17}, "ground_state": {"method": "r²SCAN+U", "program": "dft", "energy_above_hull_meV_per_atom": 96, "magnetic_order": "antiferromagnetic"}, "notes_on_the_results": {"notes": ["The gap of these bands, 0.49 eV, is well under HSE06's, 1.49, but HSE06 can overstate the gaps of such compounds, so either may be the nearer.", "The real crystal may be a metal, without these band edges.", "The magnetic cell is twice as large as the crystal's primitive cell. That folds the bands, so the next band can be the same one, brought from another wavevector.", "The remaining notes are on the crystal's structure and ground state.", "The crystal's relaxation began in space group Imma with 12 atoms in the primitive cell, and didn't keep that symmetry.", "The pattern of the opposed spins is in doubt, since the order that was lowest in rougher runs seems to lack a change of structure by which the ground state gained."]}, "run_times": {"this_property": ["r²SCAN+U single point with band energies, 5 runs (12 atoms, 378 k-points, spin-polarised): from 13 s (bands at 320 k-points) to 28 s (bands at 299 k-points) on 16 vCPUs, summing to 98 s.", "BoltzTraP2, band interpolation and Boltzmann transport (12 atoms, 10 bands, 777 irreducible k-points): 21 s on 4 vCPUs (AMD EPYC).", "Together these used 28 vCPU-minutes."]}}